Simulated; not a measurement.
{"material": "amorphous Ge₁₆Se₆₂Te₂₂", "nominal_atomic_percent": {"Ge": 16.0, "Se": 62.0, "Te": 22.0}, "how_its_cells_were_made": "A learned potential (a NEP) cooled 6 melts of about 100 atoms (starting temperature 1200 K) at 0.7 K/ps, under 0.3 GPa, and another, PET-MAD, annealed them. VASP, in r²SCAN+rVV10 without spin, then relaxed each glass's atoms and volume at 0 K. The melts were cooled under a load, which was chosen to bring six trial glasses near their measured densities. So fast a quench leaves more disorder than a real glass has, and the composition may really crystallise or unmix.", "cell": "Number 2 of 6. One cell's values scatter about the glass's.", "atoms_in_the_cell": {"Ge": 16, "Se": 62, "Te": 22}, "structure": {"method": "A learned potential's quench, last relaxed in r²SCAN+rVV10 by our DFT code.", "cubic_cell_side_angstrom": 14.654, "positions_angstrom": {"Ge": [[5.5, 10.77, 7.48], [9.44, 5.22, 2.21], [3.67, 6.53, 11.01], [5.93, 10.17, 4.47], [9.46, 4.53, 5.69], [0.31, 8.27, 4.27], [4.38, 5.01, 7.82], [2.62, 7.54, 13.73], [10.65, 12.44, 5.68], [9.07, 8.86, 11.48], [6.47, 7.7, 9.14], [14.15, 3.38, 10.46], [11.15, 1.09, 10.66], [11.98, 9.35, 5.81], [1.91, 5.1, 4.96], [9.83, 7.04, 14.41]], "Se": [[7.83, 5.99, 0.66], [14.39, 12.28, 14.43], [10.22, 4.98, 7.88], [14.52, 4.25, 5.92], [13.09, 4.15, 12.5], [5.6, 12.92, 8.48], [7.18, 9.28, 12.85], [3.37, 5.36, 13.07], [6.19, 11.79, 2.69], [0.65, 1.27, 14.35], [10.0, 6.74, 12.06], [3.94, 10.67, 5.69], [13.33, 5.41, 9.47], [12.29, 0.02, 3.69], [9.49, 2.88, 2.71], [1.72, 2.72, 11.23], [2.85, 8.7, 11.67], [0.98, 2.95, 7.52], [9.7, 2.93, 11.26], [12.91, 1.79, 9.21], [8.31, 12.81, 5.51], [12.36, 7.06, 6.39], [10.14, 9.3, 0.37], [4.88, 9.47, 9.34], [4.54, 2.53, 1.02], [10.17, 14.1, 9.29], [12.04, 0.14, 12.69], [11.41, 5.71, 0.98], [6.17, 8.05, 3.49], [0.34, 6.82, 14.01], [0.17, 13.61, 11.12], [14.18, 10.18, 5.42], [2.58, 13.98, 6.86], [14.22, 11.55, 12.23], [13.16, 6.68, 4.21], [3.14, 1.84, 9.54], [11.32, 11.74, 3.49], [4.15, 8.91, 0.26], [3.85, 4.0, 5.72], [13.52, 8.59, 13.62], [11.98, 14.39, 6.01], [7.37, 3.42, 5.85], [3.43, 12.94, 11.44], [8.64, 8.63, 9.14], [11.15, 10.87, 7.41], [6.87, 0.16, 11.0], [0.03, 8.67, 8.39], [11.02, 3.18, 4.48], [10.77, 10.53, 11.52], [2.56, 6.04, 8.95], [6.11, 6.52, 7.12], [5.04, 3.26, 9.35], [6.05, 6.38, 11.03], [0.88, 8.88, 2.13], [4.77, 0.81, 3.85], [1.96, 11.63, 0.25], [1.83, 4.68, 2.6], [10.54, 9.52, 3.92], [9.2, 6.44, 4.27], [2.21, 7.4, 5.47], [8.54, 0.16, 4.28], [7.45, 10.0, 6.35]], "Te": [[14.54, 13.52, 3.09], [14.65, 7.29, 10.64], [9.25, 12.58, 11.51], [1.25, 1.07, 2.19], [1.52, 10.68, 8.75], [3.43, 13.51, 13.95], [5.95, 12.29, 11.1], [7.54, 11.7, 13.86], [8.18, 14.53, 0.58], [13.45, 3.01, 0.13], [5.25, 1.46, 12.39], [0.98, 0.93, 5.85], [8.49, 3.41, 9.1], [8.44, 1.25, 6.64], [12.55, 9.15, 1.31], [5.0, 0.23, 6.33], [6.83, 2.2, 14.62], [4.11, 13.24, 2.8], [4.19, 5.29, 1.92], [14.29, 12.68, 8.84], [10.93, 1.34, 14.64], [3.67, 8.19, 2.69]]}}, "density": {"method": "The volume that VASP's r²SCAN+rVV10 gave after the learned potential's quench.", "known_error": "It was about 4% under the measured density in 32 chalcogenide glasses and films.", "g_per_cm3": 4.68}, "thermal_conductivity": {"method": "Calculated by the harmonic theory of Allen and Feldman, in r²SCAN+rVV10 without spin, by our plane-wave PAW DFT code. That relaxed the cell's atoms again at its volume, to 0.003 eV/Å, and found its force constants by perturbation theory, at 300 eV and Γ. They were interpolated to 4×4×4 wavevectors, with the long-ranged forces of the Born charges. A mode's diffusivity sums its couplings to the others by the heat flux, and we gave that sum's delta function a Gaussian's standard deviation of 0.34 meV, which is four spacings of the lower half of the modes. The modes have Bose–Einstein statistics, and the structure is frozen at every temperature. Anharmonicity, the long free paths of sound waves, any electrons' heat and a film's interfaces are left out.", "known_error": "It usually reads low, and it failed its check on changes. For about 35 chalcogenide glasses and films at room temperature, it gave a median of about 0.75 of the measured value, and 0.6 to 1.15 for eight in ten. Most bulk selenides read about 0.7, as did Ge₂Sb₂Te₅, the best-measured film, while one laboratory's films and two Te-rich glasses mostly read high. It followed the changes among bulk Ge–Ga–Se glasses, but among like tellurides it did worse than assuming none. Other temperatures are unchecked, and many such glasses soften or crystallise below 600 K.", "at_300_k_w_per_m_k": 0.145, "along_x_y_and_z_at_300_k_w_per_m_k": [0.135, 0.141, 0.16], "by_temperature_w_per_m_k": {"100 K": 0.134, "150 K": 0.141, "200 K": 0.143, "250 K": 0.145, "300 K": 0.145, "400 K": 0.146, "500 K": 0.146, "600 K": 0.147}}, "dielectric_response": {"method": "Perturbation theory in r²SCAN+rVV10 by our DFT code, on one shifted k-point, with the ions' part from the harmonic modes at Γ. One soft mode can dominate that part in a cell.", "known_error": "These weren't checked against measurements, and defect levels in a quenched cell's gap can inflate them. In 99 chalcogenide cells the electronic constant was a median 6% above that of a method in VASP, and the static one 9%.", "electronic_dielectric_constant": 9.28, "static_dielectric_constant": 16.4, "mean_born_charges_e": {"Ge": 2.45, "Se": -0.95, "Te": 0.9}}, "run_times": ["r²SCAN+rVV10 relaxation, perturbation theory with a field and Allen–Feldman sums in our DFT code (100 atoms): 1,094 s on 16 vCPUs (AMD EPYC)."]}